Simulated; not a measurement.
{"step": "CH3CHCH2N(CH3)CH3* → CH3CCH2N(CH3)CH3* + H*", "face": "NiSi(111)", "about": "Part of a network of reactions for the thermal atomic layer deposition of NiSi on itself. The slab was cut from the crystal at rev-vdW-DF2's lattice (a = 5.156, b = 3.364, c = 5.600 Å), and is 8.2 Å thick, with its lowest 57% of atoms held and Ni and Si outermost. In rev-vdW-DF2 it had the lowest surface energy, by only 1 to 3%, of 39 endings of 9 low-index faces that aren't polar, each in its smallest cell, at chemical potentials midway between those of the film's equilibria with its two neighbouring solids. In rev-vdW-DF2's tests of this slab with Cl, CO and an adatom, a finer k-mesh than the energies' moved an energy of adsorption by up to 0.01 eV (0.8%), a wider cell (where the site was the same) by 0.009 eV (0.7%), and more held layers by 0.03 eV (2.3%), where the percentages are of those energies' mean size.", "method": "Plane-wave PAW DFT in our DFT code. rev-vdW-DF2 made the structures and vibrations, from starts that learned potentials proposed, and r²SCAN+rVV10, optB88-vdW and RPBE are single points on those structures. optB88-vdW is close kin to rev-vdW-DF2, so their agreement shows little, and RPBE has no dispersion, so it binds large fragments too weakly. A star marks what is adsorbed. Each fragment is alone in its cell on a clean face, where a film that grows is crowded and rough. Energies are electronic, with no zero-point energy unless they say so. The slab is Ni42Si48, with its lowest 51 atoms held, in a cell of 1.16 nm² by 25 Å, with a dipole correction. Its k-mesh is 2×2 shifted for structures and 3×3 shifted for energies, which are extrapolated from a Gaussian smearing of 0.2 eV. Each energy had a search for lower electronic states. rev-vdW-DF2's also tested for a magnet, and the other methods have spin only where it found one. Wavenumbers are with the slab held still, so by the reduced mass the stretch of a bond to one of its atoms is too low, by up to about half where that atom is much the lighter. Reactants and products are each at their lowest found, and apart, from runs that aren't among those timed here. Atoms count as bonded within 1.22 times the sum of their covalent radii plus 0.1 Å, and hollows of different stacking aren't told apart.", "search": "The learned potential PET-MAD began 18 scans and 40 guesses with the bonds half made, and refined the lowest, which it also tried at 24 other places. Another learned potential climbed from 32 copies of the lowest tops. DFT tried 2 of the lowest paths, and a lower one may exist. Moves between sites and conformers are taken to be faster than the step. One calculator jumped between all these structures, which is the likely cause of any warning on its trajectory's energy.", "known_errors": ["Against 15 barriers of small molecules on Ru, Rh, Ir and NiAl, derived from measurements (three are those of functionals that match molecular beams, one of them RPBE), the mean absolute error was 0.41 eV (46% of the mean size) in rev-vdW-DF2, 0.50 (55%) in r²SCAN+rVV10, 0.35 (39%) in optB88-vdW and 0.16 (18%) in RPBE. On average rev-vdW-DF2 put the 7 from the gas 0.56 eV (77%) too low, the 5 splittings on the surface 0.29 eV (31%) too low and the 3 recombinations 0.28 eV (22%) too high. In rev-vdW-DF2, 29 differences between them of over 0.2 eV (0.87 on average) were 58% off, and 86% had the right sign. So rev-vdW-DF2 missed our pass mark (0.2 eV and 25%, with differences under 50% off and 85% right in sign). RPBE met it. Trends between faces are barely tested. No measured case had a halogen, a precursor or a large ligand, or was on Mo or a silicide.", "A random 162 steps were searched again on PET-MAD alone, about three times as hard and from another seed. In rev-vdW-DF2 its top was over 0.1 eV lower (about 14% of a typical barrier) in 24, and that much higher in 11. Only 10 of the lower ones were converged saddles that lead to the products, and those were at most 0.5 eV lower.", "As a test of the program alone, VASP made r²SCAN+rVV10 single points on the same structures for 1099 steps of smaller fragments without spin. Its barriers differed from our DFT code's by a mean 0.004 eV (0.6% of their mean size), and by at most 0.03."], "outcome": "The top is a saddle that was converged on DFT's forces, with a negative curvature along its mode. DFT relaxations from its two sides gave the structures before and after it. Those could stop at 0.05 eV/Å, so either may be a shelf and no true minimum.", "top_above_the_reactants_eV": {"rev-vdW-DF2": 1.22, "r²SCAN+rVV10": 1.17, "optB88-vdW": 1.33, "RPBE": 1.44, "range": "0.27 eV, 21% of their mean size (0.16 eV without RPBE)"}, "reaction_energy_eV": {"rev-vdW-DF2": -0.12, "r²SCAN+rVV10": -0.28, "optB88-vdW": -0.09, "RPBE": 0.06, "range": "0.34 eV, 247% of their mean size (0.19 eV without RPBE)", "signs": "differ, but only by RPBE's"}, "rates": {"about": "By transition-state theory, at kT/h over the highest in free energy of the top and the two sides, with no tunnelling, diffusion or count of equivalent paths. Where two fragments meet, a constant is per site, and is to be multiplied by both coverages. The adsorbate's atoms vibrate harmonically on a rigid slab, with imaginary modes and those under 50 cm⁻¹ raised to that, which understates the entropy of what is loosely bound.", "°C": [200, 300, 400], "forward": {"rev-vdW-DF2_zero_point_change_to_the_top_eV": -0.15, "rev-vdW-DF2_prefactor_over_the_top_at_300_°C_per_s": "3.6e+12", "log10_rate_constant_per_s": {"rev-vdW-DF2": [1.1, 3.2, 4.6], "r²SCAN+rVV10": [1.6, 3.6, 5.0], "optB88-vdW": [-0.1, 2.2, 3.8], "RPBE": [-1.3, 1.2, 3.0], "range": [2.9, 2.4, 2.0], "range_without_RPBE": [1.7, 1.4, 1.2]}}, "backward": {"rev-vdW-DF2_zero_point_change_to_the_top_eV": -0.04, "rev-vdW-DF2_prefactor_over_the_top_at_300_°C_per_s": "1.1e+13", "log10_rate_constant_per_s": {"rev-vdW-DF2": [-0.9, 1.6, 3.3], "r²SCAN+rVV10": [-2.0, 0.7, 2.6], "optB88-vdW": [-1.7, 0.9, 2.8], "RPBE": [-1.3, 1.2, 3.0], "range": [1.1, 0.9, 0.7], "range_without_RPBE": [1.1, 0.9, 0.7]}}}, "in_rev-vdW-DF2": {"apart": {"CH3CHCH2N(CH3)CH3*": "C to 1 Si; N to 1 Ni", "CH3CCH2N(CH3)CH3*": "C to 2 Si; N to 1 Si", "H*": "H to 1 Si"}, "along_the_path": {"before": {"eV_against_the_top_on_the_structures_mesh": -1.12, "parting_C5–H6_Å": 1.1, "bonded": "C to 1 Si; N to 1 Si"}, "top": {"eV_against_the_top_on_the_structures_mesh": 0.0, "parting_C5–H6_Å": 1.83, "bonded": "C to 1 Ni and 1 Si; H to 1 Ni; N to 1 Si"}, "after": {"eV_against_the_top_on_the_structures_mesh": -0.5, "parting_C5–H6_Å": 2.89, "bonded": "C to 1 Ni and 1 Si; H to 1 Ni and 1 Si; N to 1 Si"}}, "at_the_top": {"bonds_to_the_slab_Å": {"C5–Si(s)": [1.91], "C5–Ni(s)": [2.12], "H6–Ni(s)": [1.49], "N10–Si(s)": [2.0]}, "own_bonds_Å": {"C1–C5": 1.52, "C5–C7": 1.53, "C7–N10": 1.51, "N10–C11": 1.49, "N10–C15": 1.5}, "bader_charge_e": -0.88, "bader_charges_e": {"C1": 0.03, "C5": -0.73, "C7": 0.26, "N10": -1.13, "C11": 0.26, "C15": 0.26}, "work_function_eV": {"clean": 4.92, "with_it": 3.6}, "d_band_centre_of_the_bonded_atoms_when_clean_eV": -2.02, "largest_move_of_a_slab_atom_Å": 0.16, "wavenumbers_cm-1": "701i 93 123 138 161 220 232 242 264 284 289 339 378 408 459 498 550 581 804 894 904 942 980 1012 1071 1078 1110 1126 1171 1202 1280 1330 1354 1380 1405 1415 1422 1423 1425 1434 1442 1453 1935 2894 2898 2932 2938 2941 2943 2984 3011 3022 3030 3047", "structure_Å": "C1 0.00 0.00 2.48; H2 0.76 0.23 3.25; H3 -0.95 -0.23 2.99; H4 0.32 -0.91 1.96; C5 -0.19 1.16 1.51; H6 1.62 1.31 1.29; C7 -0.58 2.43 2.26; H8 -1.65 2.68 2.08; H9 -0.46 2.28 3.35; N10 0.18 3.70 1.92; C11 -0.64 4.87 2.37; H12 -0.08 5.79 2.15; H13 -0.82 4.79 3.45; H14 -1.59 4.88 1.83; C15 1.47 3.75 2.66; H16 1.26 3.74 3.74; H17 2.09 2.88 2.40; H18 2.01 4.66 2.38; Si(s) -1.12 0.82 -0.12; Ni(s) 1.14 1.45 -0.11; Si(s) 0.54 3.72 -0.04"}}, "run_times": ["a search for a fragment's poses with the learned potential PET-MAD (108 atoms): 604 s on 16 vCPUs (AMD EPYC).", "a search for a step's saddles with the learned potential PET-MAD (108 atoms): 1,086 s on 16 vCPUs (AMD EPYC).", "rev-vdW-DF2 search for a saddle and its ends in our DFT code, with the learned potential PET-MAD choosing the steps (108 atoms): 838 s on 16 vCPUs (AMD EPYC).", "rev-vdW-DF2 relaxation of a slab in our DFT code (90 atoms): 40 s on 16 vCPUs (AMD EPYC).", "rev-vdW-DF2 single point on a slab in our DFT code, with a search for lower electronic states, 3 runs (90 to 108 atoms): 27 to 880 s each on 16 vCPUs (AMD EPYC, Intel Xeon).", "r²SCAN+rVV10 single point on a slab in our DFT code, with a search for lower electronic states, 2 runs (90 to 108 atoms): 126 to 159 s each on 16 vCPUs (AMD EPYC).", "optB88-vdW single point on a slab in our DFT code, with a search for lower electronic states, 2 runs (90 to 108 atoms): 44 to 51 s each on 16 vCPUs (AMD EPYC).", "RPBE single point on a slab in our DFT code, with a search for lower electronic states, 2 runs (90 to 108 atoms): 29 to 42 s each on 16 vCPUs (AMD EPYC).", "searches for saddles and their ends with a learned potential, and not DFT (108 atoms): 8 s on one shared H100.", "rev-vdW-DF2 force constants of an adsorbate by finite differences in our DFT code, 3 runs (108 atoms): 1,606 to 1,962 s each on 16 vCPUs (Intel Xeon)."]}